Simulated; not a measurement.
{"formula": "SrRh6Ge4", "space_group": "P-6m2", "property": "Bader charges", "method": {"name": "r²SCAN, with Bader's analysis of the density", "program": "our DFT code", "known_error": "In our tests on over 100 crystals, our DFT code's and VASP's mean charges of an element differed by 0.01 e in the median, and by about 0.3 e at most, in perchlorates, where our DFT code's match a calculation with all the electrons."}, "notes": ["Sites are numbered by element in the order of the structure's list, and are given only where an element's atoms differ by 0.05 e or more.", "A Bader charge is not an oxidation state: in a salt it's usually smaller, and in an alloy it also counts how the atoms share the space.", "Our own script averages the atoms' charges, and gives any maximum of the density on a bond between two like atoms of a non-metal or metalloid to those atoms.", "Electrons between the atoms, as in an electride, count as an atom's unless the density has a maximum there."], "structure": {"cell": {"a": 7.186, "c": 3.867}, "sites": [["Sr", "1a", 0, 0, 0], ["Rh", "3j", 0.5335, 0.4665, 0], ["Rh", "3k", 0.2022, 0.7978, 0.5], ["Ge", "1c", "1/3", "2/3", 0], ["Ge", "3k", 0.8004, 0.1996, 0.5]], "relaxed_in": "r²SCAN", "starting_structure": "a calculated one from the Open Quantum Materials Database"}, "values": {"mean_charges_e": {"Sr": 1.36, "Rh": -0.41, "Ge": 0.28}, "charges_of_unlike_sites_e": {"Rh1": -0.38, "Rh2": -0.45, "Ge1": 0.49, "Ge2": 0.21}, "mean_basin_volumes_Å3": {"Sr": 16.4, "Rh": 16.9, "Ge": 13.7}}, "ground_state": {"method": "r²SCAN", "program": "our DFT code", "energy_above_hull_meV_per_atom": 0, "magnetic_order": "none"}, "run_times": {"this_property": ["Our DFT code, r²SCAN single point with Bader charges (11 atoms, 637 k-points): 58 s on 4 vCPUs (AMD EPYC)."]}}